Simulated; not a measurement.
{"formula": "NbRhIr4", "space_group": "Cmmm", "property": "orbital make-up of the electronic states", "method": {"name": "r²SCAN, with Löwdin's projections of the states", "program": "our DFT code", "known_error": "In our tests on 61 crystals, our DFT code and VASP agreed within 0.05 eV on a centre and 1 point on a share nine times in ten, but another choice of orbitals often changes a share by 10 to 60% of itself, and typically moves a centre by 0.1 eV, or by 0.3 for an early metal's d and 0.7 for a metal's p."}, "notes": ["Our DFT code projects the states on free atoms' orbitals, made orthogonal by Löwdin's method, and our own script averages over energy, so counts and shares are approximate.", "A shell's centre is the mean energy of the middle 80% of its filled states, over all its element's atoms, and its marks are the means around their 10% and 90% points. Its count includes its share of the bonds, so a formally empty shell has one too.", "Energies are from the Fermi level, and states are counted down to −12 eV, or −17 for Nb 4d. A shell may have gaps between its marks, so its centre is a mean and needn't be a level. Weight in a distant band can pull a mark far out, and the centre too.", "Densities of states are of both spins, and are converged to about 5%, except beside narrow peaks and in dips. Those at the Fermi level are averaged over about 0.1 eV, so beside a steep edge they take in its tail.", "The rest of the states lies in shells that aren't named, such as most elements' outer s, or in no orbital, as between the atoms. Most metals' empty p shells aren't projected on, so their neighbours' counts and shares take in part of that weight.", "These states are calculated without spin–orbit coupling, which would split Ir 5d."], "values": {"filled_shells": {"Nb 4d": {"electrons_per_atom": 4.1, "centre_eV": -3.49, "lower_mark_eV": -6.2, "upper_mark_eV": -1.0}, "Rh 4d": {"electrons_per_atom": 8.2, "centre_eV": -3.32, "lower_mark_eV": -5.8, "upper_mark_eV": -1.1}, "Ir 5d": {"electrons_per_atom": 7.9, "centre_eV": -3.51, "lower_mark_eV": -6.2, "upper_mark_eV": -0.8}}, "states_at_the_fermi_level_per_eV_per_atom": 0.62, "mean_states_per_eV_per_atom_in_ranges_from_the_fermi_level": {"−1.5 to 0 eV": 0.96, "−0.3 to 0 eV": 0.68, "0 to 0.3 eV": 0.6, "0 to 1.5 eV": 0.71}, "shares_at_the_fermi_level_percent": {"Ir 5d": 71, "Rh 4d": 14, "Nb 4d": 7, "the rest": 8}, "states_at_the_fermi_level_per_eV_per_atom_of_its_element": {"Nb 4d": 0.25, "Rh 4d": 0.54, "Ir 5d": 0.66}}, "structure": {"cell": {"a": 3.87, "b": 11.649, "c": 3.881}, "sites": [["Nb", "2a", 0, 0, 0], ["Rh", "2c", 0.5, 0, 0.5], ["Ir", "4i", 0, 0.3377, 0], ["Ir", "4j", 0, 0.17, 0.5]], "relaxed_in": "r²SCAN", "starting_structure": "a calculated one from the Alexandria database"}, "ground_state": {"method": "r²SCAN", "program": "our DFT code", "energy_above_hull_meV_per_atom": 64, "magnetic_order": "none"}, "notes_on_the_results": {"notes": ["Within 1.5 eV of the Fermi level the density of states, per eV and atom and averaged over about 0.1 eV, is highest (1.30) at the lower end of that range. Within 1.5 eV of the Fermi level it is lowest (0.56) at +0.35 eV."]}, "run_times": {"this_property": ["Our DFT code, r²SCAN single point with density of states (6 atoms, 900 k-points, 5,508-point k-mesh for the density of states): 20 s on 16 vCPUs (AMD EPYC)."]}}